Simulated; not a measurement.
{"formula": "Ba5Sr2Ca2", "space_group": "P-3m1", "property": "electric field gradients and quadrupole couplings", "method": {"name": "r²SCAN", "program": "dft", "known_error": "In our tests on 74 crystals, none a known magnet or with a U, 83 quadrupole couplings lay typically 10% from the measured ones, but small ones can be far off, and in four salts with nearly degenerate d orbitals Fe's Mössbauer splittings were mostly 1.6 to 3 times too large."}, "notes": ["The gradients are for atoms at rest. Vzz is the tensor's principal value of largest size. A coupling is the size of eQVzz/h, for the isotope's tabulated quadrupole moment Q (Stone, IAEA, INDC(NDS)-0833, 2021). A site's number counts its element's sites in the structure's order."], "caution": "Some of these results are doubtful; see the notes after them.", "values": {"sites": {"Ba1": {"Vzz_1e21_V_per_m2": -2.68, "asymmetry": 0.95, "Vzz_axis": "at right angles to c", "isotope": "137Ba", "quadrupole_coupling_size_MHz": 15.3, "highest_NQR_line_MHz": 8.72}, "Ba2": {"Vzz_1e21_V_per_m2": 3.31, "asymmetry": 0.71, "Vzz_axis": "along c", "isotope": "137Ba", "quadrupole_coupling_size_MHz": 18.9, "highest_NQR_line_MHz": 10.2}, "Ba3": {"Vzz_1e21_V_per_m2": 2.1, "asymmetry": 0.03, "isotope": "137Ba", "quadrupole_coupling_size_MHz": 12.0, "highest_NQR_line_MHz": 6.0}, "Sr": {"Vzz_1e21_V_per_m2": 1.43, "asymmetry": 0.7, "isotope": "87Sr", "quadrupole_coupling_size_MHz": 10.6, "highest_NQR_line_MHz": 1.69}, "Ca": {"Vzz_1e21_V_per_m2": 0.93, "asymmetry": 0.48, "isotope": "43Ca", "quadrupole_coupling_size_MHz": 0.915, "highest_NQR_line_MHz": 0.191}}}, "structure": {"cell": {"a": 6.861, "c": 12.583}, "sites": [["Ba", "1a", 0, 0, 0], ["Ba", "2c", 0, 0, 0.3407], ["Ba", "2d", "1/3", "2/3", 0.2342], ["Sr", "2d", "1/3", "2/3", 0.8849], ["Ca", "2d", "1/3", "2/3", 0.555]], "relaxed_in": "r²SCAN", "starting_structure": "a calculated one from the Alexandria database"}, "ground_state": {"method": "r²SCAN", "program": "dft", "energy_above_hull_meV_per_atom": 24, "magnetic_order": "ferrimagnetic", "kind_of_order_is_decided_in_this_method": false}, "notes_on_the_results": {"notes": ["The run for the nuclei lost most of the crystal's weak moments, so its values aren't those of the magnetic state.", "At Sr and Ca, a coarser mesh of k-points may change the gradient by up to a quarter, or by 0.04 × 10²¹ V/m² where it is small.", "Where the asymmetry is near 1, Vzz's sign and axis say little.", "The remaining notes are on the crystal's structure and ground state.", "The magnetic order is undecided, since the runs disagree on how the lowest states rank. DFT often gives a metal weak moments that the real one lacks, so this one's may not be real.", "Relaxing the crystal in its magnetic order failed or led to another order, so its structure is not its own minimum."]}, "run_times": {"this_property": ["r²SCAN single point with electric field gradients, 2 runs (36 atoms, spin-polarised): 86 min (36 k-points) and 3.0 h (64 k-points) on 32 vCPUs (Intel Xeon)."]}}